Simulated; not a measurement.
{"film": "amorphous Y₂Si₂O₇", "gas": "H₂", "method": "Plane-wave PAW DFT in VASP 6.6.1, at Γ, in fixed periodic cells with one neutral molecule or atom of the gas. The learned potential PET-MAD-S 1.6, with D3, proposed the sites and paths, and chose the optimiser's steps. Any structure here was then relaxed on r²SCAN+rVV10's own forces, with a cutoff of 400 eV and VASP's standard PAW datasets for most non-metals. Those settings also gave the vibrations, and leave multiple bonds such as N₂'s about 1% too long. Energies are single points at those structures, with more accurate datasets and a cutoff of 600 eV, in r²SCAN+rVV10, rev-vdW-DF2, PBE0-D3(BJ) and r²SCAN. The last lacks long-range dispersion, and any of them may prefer another site or path than the first's. Spin is assumed to be absent. Energies have no zero-point or thermal term, unless they say so.", "cells": "The film is modelled by 5 periodic cells, with no surface, which were chosen from 8 for a low energy and a wide gap. They were quenched from the melt, with springs to keep hot anions from pairing: 5 by the learned potential NEP89, under 1 GPa, at a median of about 9 K/ps. The learned potential PET-MAD-S 1.6 then annealed each briefly and kept whichever of 210 or more local disturbances lowered it, and r²SCAN+rVV10 relaxed it to zero stress. This case tried 5 of them, with their atoms relaxed again in VASP.", "check_against_measurements": "This case has no verdict of its own. r²SCAN+rVV10's medians, with zero-point energy, were compared with measurements by marks that were set beforehand. Plain, melt-quenched amorphous SiO₂ passes, against silica glass. For He, Ne, H₂, O₂, Ar and N₂ the barriers to diffusion are off by 0.11 eV (14%) on average, and the permeabilities, at 200 to 1,000 °C, by a factor of 5. With Kr too, the permeabilities' activation energies are off by 0.16 eV (19%). Ar's barriers are too high, and O₂'s and N₂'s too low. SiO₂ of ordinary density that was built by bond switching is too open: its permeabilities are about 30 times too high, and their activation energies just miss their mark of 25%. A looser set of four barriers to diffusion, whose real films may differ from these cells, is off by 44%, and misses its mark of 35%. He's in amorphous ZrSiO₄ is within 1%, and water's is too low by under 10% in SiO₂ and by about a quarter in porous SiCOH, but H₂'s in hydrogenated carbon is six times too high. Against membranes that probably have pores or defects, with no mark, the activation energies of He and H₂ in SiC:H are six to eight times too high, and in the most methylated SiCOH, He's is about 20% too high and CO₂'s a third of the measured one. So a deposited film may pass a gas far more easily than these cells do.", "known_errors": "These are of the barrier to permeation in r²SCAN+rVV10, with percentages of the values' mean size. A case's cells scatter by 0.42 eV (37%) on average, as a standard deviation, so a median of five is itself rough. In cells of 22 films, nearly all of light elements, eight k-points or single points in a second code (our DFT code) each moved it by under 0.01 eV (under 1%) on average. Relaxing at the final settings moved it by 0.02 eV (1%), mostly through one cell that fell by a fifth. In the learned potential, eight copies of the cell with one molecule lowered it by 0.04 eV (3%) on average, and by up to 0.12 eV, in the 20 that converged. A harder search from another seed gave the same value, to 0.03 eV, in 24 of 28 cells, a lower one in two, a higher one in one, and no path in one. ", "film_alone": {"atoms_in_a_cell": {"O": 70, "Si": 20, "Y": 20}, "density_g_per_cm3": 4.0, "median_gap_at_Γ_eV": {"r²SCAN+rVV10": 4.72, "rev-vdW-DF2": 4.17, "PBE0-D3(BJ)": 6.71, "r²SCAN": 4.83}}, "definitions": "A cell's path is the lowest that was found on which the gas can go on without end, in any one direction, through the periodic film. A window is a narrow place between two voids, and a top is a maximum of the energy along a path. The barrier to permeation is the highest top's energy minus the free gas's, and is negative where the whole path lies below that. The barrier to diffusion is that top's energy minus the cell's lowest site's, for a gas that has come to equilibrium among the sites. The gas has to stay whole, with no new covalent bond, though it may bind to a metal's ion, and H₂O, NH₃, HF and H₂ to any cation. Nothing here includes pinholes, cracks, grain boundaries, pores wider than a cell or transport after a reaction, any of which can carry far more in a real film. The potential searched the windows, dropping any hop in which the gas reacts, and it alone shows that a path joins up. DFT converged those of its tops that could be the highest, and their rivals, and then relaxed to both sides of the highest. A ring is a loop of the film's bonds at that top. The gas is followed in straight lines from the top to the minima on both sides, and may cross the smallest ring well before or after the top, which counts only if that ring is still whole. A larger ring is also named if one was found around the gas at the top. A top's lowest vibration is taken for the one along the path, and is left out. The gas's vibrations are harmonic, with the film held. One whose force constant is negative or under 0.05 eV/Å² is listed as soft, and is raised to that wherever it's used. The film's strain energy is that of its atoms as they stand, with the gas taken away, minus the relaxed film's. Two of the film's atoms count as bonded up to 0.33 Å beyond their covalent radii's sum, but not a metal to a metal, Si or Ge, nor two cations that only share an edge. A bond is listed as broken or made only if their distance also changes by more than 0.5 Å.", "cells_with_a_value": 5, "doubts": ["Some of these results are doubtful; see the notes after them."], "median_barrier_to_permeation_eV": {"r²SCAN+rVV10": 1.42, "rev-vdW-DF2": 1.45, "PBE0-D3(BJ)": 1.24, "r²SCAN": 1.52}, "methods_with_dispersion_agree_on_that": {"on_the_sign": true, "spread_eV": 0.21, "as_a_percent_of_r²SCAN+rVV10's": 15}, "median_barrier_to_diffusion_eV": {"r²SCAN+rVV10": 1.52, "rev-vdW-DF2": 1.56, "PBE0-D3(BJ)": 1.35, "r²SCAN": 1.49}, "r²SCAN+rVV10's_medians_with_the_gas's_zero-point_energy_eV": {"permeation": 1.58, "diffusion": 1.6}, "rough_permeability": {"about": "By transition-state theory at each cell's highest top alone: (kT/h) × (q_top/q_gas) × exp(−E/kT) × L²/(3V) ÷ RT. E is the barrier to permeation with no zero-point energy, L the path's repeat and V the cell's volume. q_top is the partition function of the gas's vibrations there, less the lowest, and q_gas the free ideal gas's in a unit volume, both from the bottoms of their wells. Every method takes r²SCAN+rVV10's vibrations. For a dilute gas, the flux through a film is this times the difference in pressure, divided by the thickness. It leaves out other paths and tops, tunnelling, the film's own motion and any change in the film on heating. It's therefore uncertain by a power of ten at best, and by many where the barrier is high, the film is cold or the cells differ.", "median_log10_of_mol_per_m_s_Pa": {"25 °C": {"r²SCAN+rVV10": -39.5, "rev-vdW-DF2": -40.1, "PBE0-D3(BJ)": -37.4, "r²SCAN": -41.4}, "200 °C": {"r²SCAN+rVV10": -29.9, "rev-vdW-DF2": -30.3, "PBE0-D3(BJ)": -28.7, "r²SCAN": -31.0}, "400 °C": {"r²SCAN+rVV10": -25.0, "rev-vdW-DF2": -25.3, "PBE0-D3(BJ)": -24.1, "r²SCAN": -25.8}, "900 °C": {"r²SCAN+rVV10": -19.9, "rev-vdW-DF2": -20.2, "PBE0-D3(BJ)": -19.4, "r²SCAN": -20.4}}, "r²SCAN+rVV10's_in_each_cell": {"25 °C": [-39.7, -34.4, -39.5, -40.5, -30.0], "200 °C": [-29.9, -26.7, -29.9, -30.7, -23.9], "400 °C": [-25.0, -22.8, -25.0, -25.7, -20.8], "900 °C": [-19.9, -18.7, -20.1, -20.6, -17.6]}}, "by_cell": {"cell 1": {"search": "The potential tried 73 windows and relaxed 62 hops among 34 sites, in 41,518 force calls. The path repeats after 16.1 Å. DFT was run at 5 of its 8 tops, and at 4 of rival paths.", "highest_top": {"energy_above_the_free_gas_eV": {"r²SCAN+rVV10": 1.43, "rev-vdW-DF2": 1.52, "PBE0-D3(BJ)": 1.31, "r²SCAN": 1.53}, "r²SCAN+rVV10": {"it_is": "a converged saddle", "zero-point_energy_above_the_free_gas's_eV": 0.18, "gas's_wavenumbers_per_cm": [390, 670, 950, 1030, 4330], "gas's_bonds_Å": [0.743], "nearest_contacts_Å": "H···O 1.93, H···O 2.01, H···O 2.10, H···O 2.18, H···Y 2.30, H···Si 2.54", "gas's_Bader_charge": -0.03, "from_its_centre_to_the_untouched_film's_nearest_atom_Å": 1.8, "film's_largest_move_Å": "O 0.59", "film's_strain_energy_eV": 0.62, "film's_bonds_changed": {"broken": {"Y–O": 1}}, "gas's_atoms_from_its_centre_Å": "H -0.06 0.33 0.16; H 0.06 -0.33 -0.16", "film's_atoms_within_4_Å_of_that_centre": "O -2.19 -0.05 -0.04; O 1.10 1.79 0.67; O -0.60 -2.18 0.28; Y 1.81 -0.08 1.43; O 1.98 -1.05 -0.64; Si -2.02 -1.58 0.58; O 0.19 1.19 -2.45; Y -0.10 2.74 -0.90; O -0.25 -1.51 -2.67; O -2.01 2.50 0.22; Si -0.61 -0.03 -3.16; Y 0.75 -2.95 -1.22; Si -2.99 1.29 0.55; O -2.18 -1.62 2.19; Si 3.36 -0.49 -1.24; O 1.15 -2.09 2.77; O -2.21 0.24 -3.18"}}, "barrier_to_diffusion_eV": {"r²SCAN+rVV10": 1.52, "rev-vdW-DF2": 1.57, "PBE0-D3(BJ)": 1.43, "r²SCAN": 1.5}, "the_step_across_that_top_in_r²SCAN+rVV10": {"gas's_move_Å": 4.3, "film's_largest_move_Å": 0.3, "smallest_ring_found_that_the_gas_passes_through": "Y₃Si₂O₅", "top_above_the_minima_on_its_two_sides,_at_the_relaxations'_settings_eV": [1.53, 0.26]}}, "cell 2": {"search": "The potential tried 71 windows and relaxed 29 hops among 37 sites, in 23,427 force calls. The path repeats after 10.8 Å. DFT was run at 3 of its 7 tops, and at 0 of rival paths.", "highest_top": {"energy_above_the_free_gas_eV": {"r²SCAN+rVV10": 1.12, "rev-vdW-DF2": 1.18, "PBE0-D3(BJ)": 1.05, "r²SCAN": 1.23}, "r²SCAN+rVV10": {"it_is": "a converged saddle", "zero-point_energy_above_the_free_gas's_eV": 0.17, "gas's_wavenumbers_per_cm": [350, 630, 660, 1010, 4420], "gas's_bonds_Å": [0.738], "nearest_contacts_Å": "H···O 2.18, H···O 2.19, H···O 2.25, H···O 2.27, H···O 2.32, H···Si 2.47", "gas's_Bader_charge": -0.02, "from_its_centre_to_the_untouched_film's_nearest_atom_Å": 1.72, "film's_largest_move_Å": "O 0.52", "film's_strain_energy_eV": 0.38, "film's_bonds_changed": "none", "gas's_atoms_from_its_centre_Å": "H -0.06 -0.09 0.35; H 0.06 0.09 -0.35", "film's_atoms_within_4_Å_of_that_centre": "O 2.22 -0.23 0.16; O -1.23 1.60 1.11; O -2.20 -0.73 -0.01; O 0.73 -1.15 -2.02; Si -2.28 0.96 0.07; Si 2.01 0.76 1.45; O 0.88 0.27 2.45; O -1.76 1.39 -1.41; Si 2.17 -0.66 -1.39; Y -1.45 -0.99 -2.26; O -1.35 -0.80 2.42; O 1.78 2.29 0.82; Si -2.20 -1.65 1.40; Y -0.14 3.14 0.01; O -1.15 -3.15 -1.49; Y -1.20 1.26 3.27; O 2.91 0.40 -2.32; O -1.61 -3.16 1.39; O 2.90 -2.15 -1.35; O -3.75 1.20 0.68"}}, "barrier_to_diffusion_eV": {"r²SCAN+rVV10": 1.2, "rev-vdW-DF2": 1.21, "PBE0-D3(BJ)": 1.18, "r²SCAN": 1.2}, "the_step_across_that_top_in_r²SCAN+rVV10": {"gas's_move_Å": 4.8, "film's_largest_move_Å": 0.2, "smallest_ring_found_that_the_gas_passes_through": "Y₂Si₃O₅", "top_above_the_minima_on_its_two_sides,_at_the_relaxations'_settings_eV": [0.84, 1.2]}}, "cell 3": {"search": "The potential tried 74 windows and relaxed 65 hops among 34 sites, in 51,474 force calls. The path repeats after 11.2 Å. DFT was run at 5 of its 8 tops, and at 5 of rival paths.", "highest_top": {"energy_above_the_free_gas_eV": {"r²SCAN+rVV10": 1.42, "rev-vdW-DF2": 1.45, "PBE0-D3(BJ)": 1.36, "r²SCAN": 1.53}, "r²SCAN+rVV10": {"it_is": "a converged saddle", "zero-point_energy_above_the_free_gas's_eV": 0.16, "gas's_wavenumbers_per_cm": [350, 650, 890, 940, 4210], "gas's_bonds_Å": [0.748], "nearest_contacts_Å": "H···O 1.75, H···O 1.90, H···Y 2.35, H···O 2.36, H···Y 2.42, H···O 2.44", "gas's_Bader_charge": -0.04, "from_its_centre_to_the_untouched_film's_nearest_atom_Å": 1.6, "film's_largest_move_Å": "O 0.67", "film's_strain_energy_eV": 0.66, "film's_bonds_changed": "none", "gas's_atoms_from_its_centre_Å": "H -0.01 0.08 -0.37; H 0.01 -0.08 0.37", "film's_atoms_within_4_Å_of_that_centre": "O 0.62 0.17 -2.00; O -0.48 0.32 2.15; O -1.11 -2.10 -0.60; O -1.87 1.28 -1.19; Y 1.86 0.28 1.78; Y -1.90 -1.23 1.27; O 2.19 1.57 -0.17; O 2.32 -1.41 0.14; Si 1.66 1.36 -1.70; Y 0.72 -2.03 -1.70; Si -0.62 1.85 2.60; O 0.59 2.64 -2.04; O -3.20 0.59 1.03; Si -3.23 1.45 -0.33; O 1.50 -1.65 2.88; O -1.16 3.09 1.69; O 0.96 2.27 2.78; Y -1.21 1.21 -3.35"}}, "barrier_to_diffusion_eV": {"r²SCAN+rVV10": 1.64, "rev-vdW-DF2": 1.6, "PBE0-D3(BJ)": 1.58, "r²SCAN": 1.63}, "the_step_across_that_top_in_r²SCAN+rVV10": {"gas's_move_Å": 5.2, "film's_largest_move_Å": 0.4, "smallest_ring_found_that_the_gas_passes_through": "Y₃O₃", "larger_ring_found_around_the_gas_at_the_top": "Y₃SiO₄", "top_above_the_minima_on_its_two_sides,_at_the_relaxations'_settings_eV": [1.22, 0.75]}}, "cell 4": {"search": "The potential tried 75 windows and relaxed 93 hops among 53 sites, in 70,887 force calls. The path repeats after 11.1 Å. DFT was run at 1 of its 10 tops, and at 12 of rival paths.", "highest_top": {"energy_above_the_free_gas_eV": {"r²SCAN+rVV10": 1.43, "rev-vdW-DF2": 1.52, "PBE0-D3(BJ)": 1.24, "r²SCAN": 1.52}, "r²SCAN+rVV10": {"it_is": "a converged saddle", "zero-point_energy_above_the_free_gas's_eV": 0.21, "gas's_wavenumbers_per_cm": [740, 790, 970, 1140, 4180], "gas's_bonds_Å": [0.75], "nearest_contacts_Å": "H···O 1.86, H···O 2.15, H···O 2.16, H···O 2.28, H···Y 2.33, H···Y 2.33", "gas's_Bader_charge": -0.03, "from_its_centre_to_the_untouched_film's_nearest_atom_Å": 1.86, "film's_largest_move_Å": "O 1.02", "film's_strain_energy_eV": 0.53, "film's_bonds_changed": {"broken": {"Y–O": 1}, "made": {"Y–O": 2}}, "gas's_atoms_from_its_centre_Å": "H 0.21 -0.17 0.26; H -0.21 0.17 -0.26", "film's_atoms_within_4_Å_of_that_centre": "O 0.35 1.40 -1.53; O -0.20 -2.19 -0.36; O -0.66 0.88 1.94; Y 0.82 2.06 0.63; Y -1.59 -1.20 1.32; O 2.27 -1.30 -0.19; O 0.68 -1.61 1.97; Si 1.18 -2.29 0.57; Y 1.28 -0.76 -2.29; O -2.79 -1.52 -0.60; O 2.85 1.87 -0.17; Si -0.43 2.57 -2.32; O -1.11 3.25 0.72; O -3.20 1.44 0.60; O -0.62 -1.58 -3.24; Si -0.87 1.08 3.51; Y -1.64 -3.01 -1.81"}}, "barrier_to_diffusion_eV": {"r²SCAN+rVV10": 1.52, "rev-vdW-DF2": 1.56, "PBE0-D3(BJ)": 1.35, "r²SCAN": 1.49}, "the_step_across_that_top_in_r²SCAN+rVV10": {"gas's_move_Å": 5.9, "film's_largest_move_Å": 0.9, "smallest_ring_found_that_the_gas_passes_through": "Y₃O₃", "top_above_the_minima_on_its_two_sides,_at_the_relaxations'_settings_eV": [1.37, 1.14]}}, "cell 5": {"search": "The potential tried 72 windows and relaxed 39 hops among 30 sites, in 27,583 force calls. The path repeats after 11.2 Å. DFT was run at 3 of its 5 tops, and at 1 of rival paths. It found a dip beside the highest, and so searched on beyond that.", "highest_top": {"energy_above_the_free_gas_eV": {"r²SCAN+rVV10": 0.86, "rev-vdW-DF2": 0.95, "PBE0-D3(BJ)": 0.76, "r²SCAN": 0.97}, "r²SCAN+rVV10": {"it_is": "a converged saddle", "zero-point_energy_above_the_free_gas's_eV": 0.16, "gas's_wavenumbers_per_cm": [390, 650, 730, 850, 4380], "gas's_bonds_Å": [0.74], "nearest_contacts_Å": "H···O 1.90, H···O 2.14, H···O 2.24, H···O 2.26, H···O 2.51, H···Y 2.61", "gas's_Bader_charge": -0.02, "from_its_centre_to_the_untouched_film's_nearest_atom_Å": 1.97, "film's_largest_move_Å": "O 0.24", "film's_strain_energy_eV": 0.26, "film's_bonds_changed": "none", "gas's_atoms_from_its_centre_Å": "H 0.18 0.31 0.07; H -0.18 -0.31 -0.07", "film's_atoms_within_4_Å_of_that_centre": "O -2.10 0.53 0.39; O 1.63 1.45 0.54; O 1.26 -2.02 0.03; O -0.24 -1.31 -2.10; Y -0.80 0.75 -2.37; O 1.54 0.78 -1.99; Si 0.50 -2.55 -1.40; Y 2.88 -0.41 0.80; Si 2.30 1.75 -0.93; Si -3.13 -0.34 -0.53; Si -2.41 1.22 1.82; O -1.19 2.22 2.23; Si 1.19 -2.77 1.51; O -0.37 -2.86 1.99; O -2.87 0.05 -2.05; O -3.03 -1.86 0.08; O 2.01 -1.73 2.46; Y 1.04 2.39 2.54; O -0.59 2.98 -2.24; O -0.32 -3.82 -0.86"}}, "barrier_to_diffusion_eV": {"r²SCAN+rVV10": 0.98, "rev-vdW-DF2": 1.02, "PBE0-D3(BJ)": 0.9, "r²SCAN": 0.97}, "the_step_across_that_top_in_r²SCAN+rVV10": {"gas's_move_Å": 2.7, "film's_largest_move_Å": 0.2, "smallest_ring_found_that_the_gas_passes_through": "Y₃Si₃O₆", "top_above_the_minima_on_its_two_sides,_at_the_relaxations'_settings_eV": [0.89, 0.02]}}}, "notes_on_the_results": {"doubts": ["The search in cell 3 stopped at its limit, so a lower path is more likely to have been missed there.", "The search in cell 4 stopped at its limit, so a lower path is more likely to have been missed there."]}, "run_times": ["r²SCAN+rVV10 relaxation and vibrations of the free gas, in VASP (2 atoms): 198 s on 16 vCPUs (AMD EPYC).", "single points in r²SCAN+rVV10, then rev-vdW-DF2, then r²SCAN, then PBE0-D3(BJ), in VASP, 16 runs (2 to 112 atoms): 162 to 3,004 s each on 16 vCPUs (AMD EPYC, Intel Xeon).", "r²SCAN+rVV10 relaxation of the film alone, in VASP, 9 runs (110 atoms): 250 to 1,769 s each on 16 vCPUs (AMD EPYC, Intel Xeon).", "the search for sites and paths with the learned potential PET-MAD-S 1.6, 5 runs (112 atoms): 3,387 to 10,463 s each on 16 vCPUs (AMD EPYC).", "r²SCAN+rVV10 relaxation of the gas at a site, in VASP, 19 runs (112 atoms): 215 to 777 s each on 16 vCPUs (AMD EPYC, Intel Xeon).", "r²SCAN+rVV10 search for the saddle at a top, in VASP, 40 runs (112 atoms): 337 to 4,310 s each on 16 vCPUs (AMD EPYC, Intel Xeon).", "r²SCAN+rVV10 relaxations from both sides of the highest top, in VASP, 5 runs (112 atoms): 1,578 to 2,840 s each on 16 vCPUs (AMD EPYC, Intel Xeon).", "single points in r²SCAN+rVV10, in VASP, 10 runs (110 atoms): 279 to 487 s each on 16 vCPUs (AMD EPYC, Intel Xeon).", "r²SCAN+rVV10 vibrations of the gas in the held film, in VASP, 10 runs (112 atoms): 697 to 1,320 s each on 16 vCPUs (AMD EPYC, Intel Xeon)."]}